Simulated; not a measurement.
{"material": "amorphous Ge₄₈Te₃₇S₁₅", "family": "selector and phase-change alloys", "design": {"base": "Ge", "second": "S", "second_percent": 15, "third": "Te", "third_percent": 37, "fourth": null, "fourth_percent": 0}, "nominal_atomic_percent": {"Ge": 48.0, "S": 15.0, "Te": 37.0}, "method": "One cell of this glass, which learned potentials quenched from the melt and DFT then relaxed. One cell's values scatter about the glass's. The melts were cooled under a load, which was chosen to bring six trial glasses near their measured densities. So fast a quench leaves more disorder than a real glass has, and the composition may really crystallise or unmix. VASP then calculated the cells in r²SCAN+rVV10 at one k-point, without spin. A cell counts as relaxed if no force is over 0.15 eV/Å. A learned potential proposes how the ions follow a strain or a field, and directions in which it slides are pinned. That can leave one cell's modulus a fifth too high. The moduli are Voigt's averages, an upper bound. Neighbours are counted within 0.4 Å of the sum of their covalent radii but not across four-membered rings, and their means are over the atoms. The mean bond length averages each kind of bond's median. The formation energy is from the elements' crystals and molecules, whose runs had their own cutoff and k-meshes, with no correction. The electrons' responses are plain r²SCAN's. The spectrum is of independent electrons on a finer mesh, with the empty bands raised by HSE06's shift. Tauc's line is fitted where α is 100,000 to 400,000 per cm. The index is at 1550 nm, from that spectrum alone. The index leaves out the defects' absorption, below the Tauc gap or under 0.25 eV in r²SCAN. A nearly gapless cell's index can be a fifth from the others'.", "check_against_measurements": {"summary": "Against measurements on chalcogenide films and glasses, this method's mean error, and its root-mean-square error in a change, were: density 3% low and 4% (32 cases, and 1 with no value); Young's modulus 14% low and 20% (32 cases); index 7% high and 11% (18 cases); dielectric constant κ 4% high and 24% (8 cases, and 2 with no value); Tauc gap 22% low and 29% (27 cases). Over amorphous materials of all sorts, they were 1% high and 2% for 50 bond lengths, and 1% high and 13% for 53 coordination numbers. Between like materials the Tauc gap did no better than predicting no change. There were too few cases to judge dielectric constant κ. No formation energy or thermal conductivity was compared.", "properties": {"density": {"bar": "met", "least_change_taken_as_resolved": "10%"}, "Young's modulus": {"bar": "missed, with an error in a change of 20%, against a bar of 13% and 44% for predicting no change", "least_change_taken_as_resolved": "22%"}, "refractive index": {"bar": "missed, with an error in a change of 11%, against a bar of 3.5% and 22% for predicting no change", "least_change_taken_as_resolved": "13%"}, "mean bond length": {"bar": "missed, with an error in a change of 2.7% among films, against a bar of 2% and 22% for predicting no change", "least_change_taken_as_resolved": "4%"}, "mean coordination number": {"bar": "missed, with an error in a change of 13% (15% among films), against a bar of 10% and 69% for predicting no change", "least_change_taken_as_resolved": "17%"}}, "failed": {"Tauc gap, between like materials": "an error in a change of 29%, against a bar of 9% and 24% for predicting no change"}}, "atoms_in_the_cell": {"Ge": 48, "S": 15, "Te": 37}, "density_g_per_cm3": 5.017, "youngs_modulus_gpa": 31.542, "mean_coordination": 2.98, "mean_bond_length_angstrom": 2.598, "formation_energy_ev_per_atom": -0.006, "static_dielectric_constant": 22.581, "refractive_index": 4.253, "tauc_gap_ev": 0.669, "bulk_modulus_gpa": 23.205, "shear_modulus_gpa": 12.385, "electronic_dielectric_constant": 13.899, "hse06_gap_between_levels_at_gamma_ev": 0.796, "failures": [], "structure_from_the_learned_potential": {"cubic_cell_side_angstrom": 14.24, "positions_angstrom": {"Ge": [[11.208, 4.866, 8.13], [8.086, 2.291, 3.455], [1.293, 5.786, 8.852], [1.195, 12.717, 13.117], [6.626, 0.168, 13.163], [12.469, 1.946, 6.484], [10.651, 3.136, 1.449], [0.726, 9.949, 3.436], [3.516, 2.484, 5.569], [10.028, 12.119, 11.292], [11.591, 3.877, 12.16], [12.635, 12.571, 7.206], [3.783, 13.416, 7.586], [5.391, 9.028, 12.602], [10.092, 8.049, 11.135], [4.407, 13.562, 13.837], [0.548, 12.652, 1.51], [1.965, 1.821, 1.481], [4.129, 11.112, 13.308], [12.455, 5.935, 13.468], [2.823, 3.14, 13.718], [6.689, 14.166, 10.721], [4.156, 4.622, 7.057], [3.693, 7.391, 3.807], [2.066, 7.879, 9.992], [11.719, 12.089, 4.124], [2.249, 7.87, 0.419], [10.118, 9.255, 0.104], [5.526, 1.282, 4.686], [7.802, 10.972, 10.561], [11.883, 7.296, 4.976], [1.189, 9.538, 6.88], [5.056, 5.201, 0.952], [5.288, 9.157, 2.766], [8.37, 9.855, 4.474], [8.104, 5.951, 5.733], [12.071, 9.165, 1.654], [5.369, 3.536, 13.291], [7.228, 3.382, 10.011], [13.51, 11.08, 10.245], [13.202, 1.636, 3.963], [7.837, 10.463, 0.146], [13.49, 4.447, 9.101], [0.108, 8.935, 11.158], [7.444, 13.936, 7.342], [0.132, 1.046, 9.202], [3.376, 6.862, 6.215], [13.465, 2.828, 10.955]], "S": [[10.671, 3.333, 6.603], [10.969, 9.924, 12.339], [2.832, 5.164, 0.707], [7.369, 2.28, 5.593], [6.258, 1.315, 2.572], [3.009, 4.3, 8.964], [5.815, 12.062, 10.818], [2.397, 10.216, 5.046], [2.382, 11.088, 11.91], [12.207, 0.471, 8.34], [5.918, 4.681, 11.458], [0.039, 2.943, 7.488], [7.142, 2.249, 13.769], [2.454, 0.865, 6.714], [7.135, 8.854, 11.156]], "Te": [[5.347, 1.098, 8.816], [12.675, 4.675, 1.723], [9.914, 8.123, 3.306], [5.212, 5.128, 3.561], [11.273, 10.815, 9.004], [13.852, 0.936, 0.844], [10.511, 1.902, 13.412], [6.682, 8.286, 5.686], [0.833, 12.02, 8.347], [11.933, 11.848, 1.448], [10.392, 1.046, 3.083], [8.733, 13.034, 13.89], [7.184, 11.194, 7.962], [7.436, 11.407, 2.611], [8.563, 4.515, 2.254], [13.212, 13.156, 11.769], [10.22, 7.151, 7.21], [5.397, 13.059, 5.418], [1.625, 3.132, 3.812], [0.826, 6.385, 6.349], [1.094, 7.259, 2.969], [9.088, 0.206, 9.853], [3.225, 10.35, 1.433], [12.871, 9.839, 5.328], [3.575, 7.193, 11.96], [14.183, 9.019, 13.768], [3.738, 8.77, 8.135], [6.185, 7.677, 0.567], [6.568, 5.302, 8.039], [0.983, 4.331, 12.244], [9.764, 6.722, 13.575], [14.074, 13.4, 4.574], [9.372, 11.616, 6.14], [2.788, 0.461, 12.163], [3.348, 13.876, 2.018], [12.621, 7.144, 10.433], [9.756, 4.754, 10.343]]}}, "structure_relaxed_by_dft": {"cubic_cell_side_angstrom": 14.22, "positions_angstrom": {"Ge": [[11.202, 4.799, 8.145], [8.1, 2.369, 3.436], [1.222, 5.768, 8.781], [1.263, 12.605, 13.146], [6.685, 0.17, 13.238], [12.41, 1.853, 6.524], [10.715, 3.095, 1.458], [0.668, 9.934, 3.376], [3.496, 2.491, 5.556], [10.047, 12.07, 11.253], [11.661, 3.907, 12.164], [12.437, 12.59, 7.229], [3.775, 13.369, 7.488], [5.327, 8.914, 12.502], [10.079, 8.013, 11.094], [4.444, 13.557, 13.866], [0.389, 12.632, 1.789], [2.036, 1.773, 1.539], [4.245, 11.118, 13.17], [12.371, 5.98, 13.556], [2.889, 3.051, 13.741], [6.648, 14.173, 10.799], [4.094, 4.639, 6.981], [3.695, 7.384, 3.725], [2.057, 7.829, 9.949], [11.713, 12.116, 4.274], [2.153, 7.929, 0.319], [10.087, 9.245, 0.13], [5.534, 1.361, 4.677], [7.797, 10.933, 10.579], [11.763, 7.2, 4.877], [1.089, 9.491, 6.802], [5.122, 5.218, 0.938], [5.229, 9.225, 2.753], [8.269, 9.833, 4.495], [8.061, 5.965, 5.686], [12.171, 9.077, 1.548], [5.437, 3.458, 13.358], [7.274, 3.267, 9.873], [13.486, 11.066, 10.119], [13.124, 1.629, 3.954], [7.819, 10.494, 0.177], [13.518, 4.242, 8.941], [0.121, 8.974, 11.13], [7.481, 14.064, 7.453], [0.027, 0.629, 9.689], [3.335, 6.893, 6.155], [13.489, 2.802, 10.936]], "S": [[10.606, 3.263, 6.635], [10.876, 9.935, 12.297], [2.913, 5.096, 0.748], [7.353, 2.431, 5.555], [6.222, 1.46, 2.545], [2.98, 4.339, 8.912], [5.815, 12.035, 10.868], [2.322, 10.23, 4.99], [2.503, 11.134, 11.748], [12.142, 0.457, 8.489], [5.867, 4.444, 11.407], [0.006, 2.983, 7.209], [7.283, 2.236, 13.791], [2.45, 0.886, 6.723], [7.044, 8.796, 11.016]], "Te": [[5.288, 1.06, 8.827], [12.703, 4.668, 1.832], [9.751, 8.081, 3.27], [5.268, 5.197, 3.549], [11.218, 10.728, 8.897], [13.884, 0.962, 0.898], [10.652, 1.871, 13.388], [6.722, 8.324, 5.968], [0.746, 12.043, 8.199], [11.919, 11.787, 1.534], [10.32, 0.968, 3.055], [8.815, 13.01, 13.898], [7.06, 11.328, 8.01], [7.521, 11.513, 2.643], [8.659, 4.558, 2.203], [13.233, 13.187, 11.708], [10.223, 7.083, 7.212], [5.452, 13.095, 5.364], [1.613, 3.143, 3.782], [0.786, 6.399, 6.274], [1.091, 7.248, 2.842], [9.03, 0.334, 9.904], [3.207, 10.304, 1.327], [12.797, 9.749, 5.243], [3.688, 6.984, 11.778], [14.203, 9.458, 13.736], [3.657, 8.815, 8.061], [6.171, 7.746, 0.58], [6.486, 5.294, 7.984], [1.082, 4.267, 12.193], [9.645, 6.701, 13.536], [14.128, 13.391, 4.553], [9.236, 11.637, 6.211], [2.887, 0.533, 12.165], [3.443, 13.832, 2.092], [12.648, 7.107, 10.577], [9.741, 4.714, 10.377]]}}, "run_times": ["melt and quench on a learned NEP in LAMMPS, and an anneal on PET-MAD-S 1.6, 6 runs (100 atoms): 836 to 898 s each on 4 vCPUs (Intel Xeon).", "r²SCAN+rVV10 relaxation in VASP, 6 runs (100 atoms): 538 to 2,457 s each on 16 vCPUs (AMD EPYC, Intel Xeon).", "r²SCAN response to a field in VASP, with no result, 2 runs: 113 to 132 s each on 16 vCPUs (AMD EPYC).", "r²SCAN+rVV10 elastic constants in VASP, 6 runs (100 atoms): 914 to 1,689 s each on 16 vCPUs (AMD EPYC, Intel Xeon).", "HSE06 levels in VASP, 4 runs (100 atoms): 194 to 235 s each on 16 vCPUs (AMD EPYC).", "r²SCAN optical spectrum in VASP, 4 runs (100 atoms): 423 to 915 s each on 16 vCPUs (AMD EPYC).", "r²SCAN response to a field in VASP, 2 runs (100 atoms): 1,539 to 3,267 s each on 16 vCPUs (AMD EPYC, Intel Xeon).", "r²SCAN+rVV10 force constants in VASP, 2 runs (100 atoms): 609 to 796 s each on 16 vCPUs (AMD EPYC)."]}